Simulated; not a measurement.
{"formula": "Li6AsS5I", "space_group": "Cc", "property": "band gap under pressure", "method": {"name": "r²SCAN, from cells of slightly less and more volume with the shape and atoms relaxed, at 0 K", "program": "dft", "known_error": "In our tests of r²SCAN on nine mostly stiff crystals without moments, the gap's dE/d ln V was on average 1.0 eV from the measured one and its dE/dP 7 meV per GPa, though a soft crystal's error per GPa can be many times that."}, "notes": ["The slopes leave out spin–orbit coupling, which can change them.", "The remaining notes are on the crystal's structure and ground state.", "The gap in r²SCAN is typically 20 to 30% too narrow, by our tests.", "With spin–orbit coupling a gap in r²SCAN is usually too narrow, so it needn't be nearer the real one than the gap without."], "caution": "Some of these results are doubtful; see the notes after them.", "structure": {"cell": {"a": 12.545, "b": 7.163, "c": 12.637, "beta": 108.96}, "sites": [["Li", "4a", 0, 0.0018, 0], ["Li", "4a", 0.0149, 0.4807, 0.4997], ["Li", "4a", 0.0173, 0.333, 0.2], ["Li", "4a", 0.1866, 0.249, 0.9214], ["Li", "4a", 0.2069, 0.01, 0.6928], ["Li", "4a", 0.2886, 0.4183, 0.1873], ["As", "4a", 0.2501, 0.2443, 0.4528], ["S", "4a", 0.067, 0.2352, 0.3941], ["S", "4a", 0.1232, 0.2519, 0.0802], ["S", "4a", 0.3036, 0.4925, 0.3855], ["S", "4a", 0.3125, 0.0025, 0.8926], ["S", "4a", 0.314, 0.2533, 0.6343], ["I", "4a", 0.0063, 0.2505, 0.6951]], "relaxed_in": "r²SCAN", "starting_structure": "a calculated one from the Materials Cloud three-dimensional crystals database, as copied in the data set Massive Atomic Diversity"}, "values": {"gap_slope_with_pressure_meV_per_GPa": -35.3, "gap_slope_with_log_volume_eV": 0.97, "least_direct_gap_slope_with_log_volume_eV": 0.97, "hydrostatic_bulk_modulus_GPa": 27.6}, "ground_state": {"method": "r²SCAN", "program": "dft", "energy_above_hull_meV_per_atom": 0, "band_gap_eV": 1.75, "band_gap_with_spin_orbit_eV": 1.65, "magnetic_order": "none"}, "notes_on_the_results": {"notes": ["With 2% less and more volume (steps of 0.02 in ln V), and the shape and atoms relaxed, the pressure changes by +0.58 and −0.53 GPa, which is a bulk modulus of 27.6 GPa. Each 1% of volume changes a by 0.34%, b by 0.34% and c by 0.34%, and the angles too.", "The r²SCAN gap changes by −19 meV when squeezed and by +20 meV when stretched, so dE/d ln V is 0.97 eV and dE/dP is −35.3 meV per GPa.", "The gap stays direct, so the least direct gap has nearly the same slope.", "A slope of under 1 eV in the volume is within the method's error, so even its sign is unsure.", "The remaining notes are on the crystal's structure and ground state.", "The competing phase LiI in space group P6_3mc has its ions in tetrahedra, and isn't the usual form, which is rock salt."]}, "run_times": {"this_property": ["r²SCAN relaxation in a fixed cell, 7 runs (26 atoms, 72 k-points): from 26 s (1 step) to 66 s (4 steps) on 16 vCPUs (AMD EPYC), summing to 4.8 min.", "r²SCAN single point with band energies, 3 runs (26 atoms, 24 k-points, bands at 14 k-points): 11 to 12 s each on 16 vCPUs (AMD EPYC), summing to 35 s.", "Together these used 87 vCPU-minutes."]}}